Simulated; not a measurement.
{"formula": "KLiZnP2O7", "space_group": "Pmc2_1", "property": "band gap", "method": {"name": "HSE06, without phonons or spin–orbit coupling, but for the values that name the coupling", "program": "dft"}, "notes": ["HSE06's band edges were sought on its k-mesh, at points where the ground state's bands lie at or near their edges, and where its own levels pointed to a narrower gap. So a place that symmetry doesn't fix is usually taken from those bands, and is only rough.", "Coordinates of k are in the reciprocal axes of the conventional cell."], "values": {"band_gap_eV": 6.34, "gap_type": "indirect", "valence_top_at": "near k = (0, 0.36, 0)", "conduction_bottom_at": "Γ", "least_direct_gap_eV": 6.42, "least_direct_gap_at": "Γ", "band_gap_with_spin_orbit_eV": 6.34}, "structure": {"cell": {"a": 12.424, "b": 5.054, "c": 10.24}, "sites": [["K", "2a", 0, 0.0097, 0], ["K", "2b", 0.5, 0.5075, 0.2757], ["Li", "4c", 0.2509, 0.4632, 0.9868], ["Zn", "4c", 0.2493, 0.0387, 0.2835], ["P", "4c", 0.1174, 0.4733, 0.7304], ["P", "4c", 0.3825, 0.0307, 0.5359], ["O", "2a", 0, 0.4493, 0.2879], ["O", "2b", 0.5, 0.0592, 0.9835], ["O", "4c", 0.1245, 0.172, 0.7423], ["O", "4c", 0.1265, 0.4252, 0.0934], ["O", "4c", 0.1951, 0.391, 0.3256], ["O", "4c", 0.3057, 0.1173, 0.9443], ["O", "4c", 0.3747, 0.078, 0.1749], ["O", "4c", 0.3735, 0.3259, 0.5269]], "relaxed_in": "r²SCAN", "starting_structure": "a calculated one from the Materials Project"}, "ground_state": {"method": "r²SCAN", "program": "dft", "energy_above_hull_meV_per_atom": 0, "band_gap_eV": 5.11, "magnetic_order": "none"}, "notes_on_the_results": {"notes": ["Spin–orbit coupling doesn't change the gap in r²SCAN on this structure, and so is taken not to change HSE06's."], "on_the_method": {"known_error": "In our tests on 19 crystals other than halides to which it gave over 6 eV, HSE06 missed the measured gap, mostly an edge of absorption, by 0.65 eV on average, and was usually too narrow."}}, "run_times": {"this_property": ["HSE06 single point with band energies (48 atoms, 8 k-points, bands at 5 k-points): 1.8 min on 16 vCPUs (Intel Xeon).", "r²SCAN+SOC single point with band energies (48 atoms, 16 k-points, with a search for the band edges over many further k-points): 4.1 min on 16 vCPUs (AMD EPYC).", "Together these used 94 vCPU-minutes.", "Of these, the runs added for a study of the band edges with spin–orbit coupling (methods run: r²SCAN+SOC) used 66 vCPU-minutes.", "A calculation may also rest on runs that weren't added for it."]}}